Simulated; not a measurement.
{"formula": "CsGeTaS5", "space_group": "P-1", "property": "orbital make-up of the electronic states", "method": {"name": "r²SCAN+rVV10, with Löwdin's projections of the states", "program": "our DFT code", "known_error": "In our tests on 61 crystals, our DFT code and VASP agreed within 0.05 eV on a centre and 1 point on a share nine times in ten, but another choice of orbitals often changes a share by 10 to 60% of itself, and typically moves a centre by 0.1 eV, or by 0.3 for an early metal's d and 0.7 for a metal's p."}, "notes": ["Our DFT code projects the states on free atoms' orbitals, made orthogonal by Löwdin's method, and our own script averages over energy, so counts and shares are approximate.", "A shell's centre is the mean energy of the middle 80% of its filled states, over all its element's atoms, and its marks are the means around their 10% and 90% points. Its count includes its share of the bonds, so a formally empty shell has one too.", "Energies are from the valence-band top, and states are counted down to −17 eV. A shell may have gaps between its marks, so its centre is a mean and needn't be a level. Weight in a distant band can pull a mark far out, and the centre too.", "The shares of the highest filled and the lowest empty state are means over any states that are degenerate with them. Those within 0.3 eV can differ, since a flatter band nearby can outweigh that state.", "The rest of the states lies in shells that aren't named, such as most elements' outer s, or in no orbital, as between the atoms. Most metals' empty p shells aren't projected on, so their neighbours' counts and shares take in part of that weight.", "The empty d shell of Cs isn't projected on, so the other atoms' shares take in part of that weight.", "These states are calculated without spin–orbit coupling, which would split Cs 5p and Ta 5d.", "The remaining notes are on the crystal's structure and ground state.", "The gap in r²SCAN+rVV10 is typically 20 to 30% too narrow, by our tests."], "structure": {"cell": {"a": 7.036, "b": 7.181, "c": 9.189, "alpha": 69.43, "beta": 77.63, "gamma": 74.09}, "sites": [["Cs", "2i", 0.0921, 0.3666, 0.3175], ["Ge", "2i", 0.4786, 0.7036, 0.3749], ["Ta", "2i", 0.2606, 0.9712, 0.9949], ["S", "2i", 0.0671, 0.7736, 0.9663], ["S", "2i", 0.1918, 0.8695, 0.2897], ["S", "2i", 0.2832, 0.1265, 0.7054], ["S", "2i", 0.4261, 0.6162, 0.6396], ["S", "2i", 0.4268, 0.2467, 0.9945]], "relaxed_in": "r²SCAN+rVV10", "starting_structure": "a calculated one from the Materials Project"}, "values": {"filled_shells": {"Cs 5p": {"electrons_per_atom": 6.0, "centre_eV": -7.18, "lower_mark_eV": -7.4, "upper_mark_eV": -6.7}, "Ge 4s": {"electrons_per_atom": 1.2, "centre_eV": -9.58, "lower_mark_eV": -14.4, "upper_mark_eV": -5.4}, "Ge 4p": {"electrons_per_atom": 2.2, "centre_eV": null, "lower_mark_eV": null, "upper_mark_eV": -1.9}, "Ta 5d": {"electrons_per_atom": 3.5, "centre_eV": null, "lower_mark_eV": null, "upper_mark_eV": -1.1}, "S 3p": {"electrons_per_atom": 4.6, "centre_eV": -2.04, "lower_mark_eV": -4.7, "upper_mark_eV": -0.4}}, "shares_within_0.3_eV_of_the_valence_band_top_percent": {"S 3p": 94, "Ta 5d": 2, "Ge 4p": 1, "the rest": 3}, "shares_within_0.3_eV_of_the_conduction_band_bottom_percent": {"Ta 5d": 70, "S 3p": 20, "the rest": 10}, "shares_of_the_highest_filled_state_percent": {"S 3p": 94, "Ta 5d": 2, "Ge 4p": 1, "the rest": 3}, "shares_of_the_lowest_empty_state_percent": {"Ta 5d": 74, "S 3p": 16, "the rest": 10}}, "ground_state": {"method": "r²SCAN+rVV10", "program": "our DFT code", "energy_above_hull_meV_per_atom": 0, "magnetic_order": "none"}, "notes_on_the_results": {"notes": ["Part of Ge 4p lies far down, among the s bands, which pull its lower mark down to −12.5 eV, and can pull its centre too, which comes out at −6.15 eV, so neither is given as a value.", "Part of Ta 5d lies far down, among the s bands, which pull its lower mark down to −9.8 eV, and can pull its centre too, which comes out at −3.28 eV, so neither is given as a value.", "The highest energy at which Cs 5p holds most of the states is −6.97 eV, and the next band begins 0.25 eV above that."]}, "run_times": {"this_property": ["Our DFT code, r²SCAN+rVV10 single point with density of states (16 atoms, 48 k-points, 567-point k-mesh for the density of states): 58 s on 16 vCPUs (AMD EPYC)."]}}